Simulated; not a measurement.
{"formula": "Y2Ir3Si5", "space_group": "Ibam", "property": "Bader charges", "method": {"name": "r²SCAN, with Bader's analysis of the density", "program": "our DFT code", "known_error": "In our tests on over 100 crystals, our DFT code's and VASP's mean charges of an element differed by 0.01 e in the median, and by about 0.3 e at most, in perchlorates, where our DFT code's match a calculation with all the electrons."}, "notes": ["Sites are numbered by element in the order of the structure's list, and are given only where an element's atoms differ by 0.05 e or more.", "A Bader charge is not an oxidation state: in a salt it's usually smaller, and in an alloy it also counts how the atoms share the space.", "Our own script averages the atoms' charges, and gives any maximum of the density on a bond between two like atoms of a non-metal or metalloid to those atoms.", "Electrons between the atoms, as in an electride, count as an atom's unless the density has a maximum there.", "The values leave out spin–orbit coupling."], "values": {"mean_charges_e": {"Y": 1.77, "Ir": -2.12, "Si": 0.56}, "charges_of_unlike_sites_e": {"Ir1": -1.64, "Ir2": -2.36, "Si1": 0.83, "Si2": 0.49, "Si3": 0.5}, "mean_basin_volumes_Å3": {"Y": 14.3, "Ir": 24.0, "Si": 12.9}}, "structure": {"cell": {"a": 9.944, "b": 11.412, "c": 5.817}, "sites": [["Y", "8j", 0.2293, 0.3694, 0], ["Ir", "4a", 0, 0, 0.25], ["Ir", "8j", 0.1146, 0.6394, 0], ["Si", "4b", 0.5, 0, 0.25], ["Si", "8g", 0, 0.2268, 0.25], ["Si", "8j", 0.1547, 0.106, 0]], "relaxed_in": "r²SCAN", "starting_structure": "a calculated one from the Materials Project"}, "ground_state": {"method": "r²SCAN", "program": "our DFT code", "energy_above_hull_meV_per_atom": 0, "magnetic_order": "none"}, "run_times": {"this_property": ["Our DFT code, r²SCAN single point with Bader charges (20 atoms, 288 k-points): 19 s on 16 vCPUs (AMD EPYC)."]}}